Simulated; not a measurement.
{"material": "La on InGaAs₂(110)", "family": "semiconductors under one contact", "design": {"semiconductor": "InGaAs2", "face": "(110)", "contact": "La"}, "name": "La on InGaAs₂(110)", "semiconductor": "InGaAs2", "semiconductor_face": "(110)", "contact": "La", "contact_structure": "fcc", "contact_space_group": "Fm-3m", "spin": "none, so any magnetic order is left out", "terminating_element": null, "segregated_element": null, "method": "Periodic cells of alternating semiconductor and contact, each with two interfaces and its own orientation of the contact, which takes the strain. The learned potential PET-MAD chose each cell's endings and arrangement. Our DFT code then relaxed all but the semiconductor's middle in r²SCAN (PAW, 480 eV). A barrier joins r²SCAN's Fermi level to the bulk's HSE06 band edges through the electrostatic potential in that middle, with spin–orbit coupling in the valence edge. It and the interface energy are means of the cell's two interfaces. The interface energy is against the bulk semiconductor and the strained contact, whose strain energy is the learned potential's, at the chemical potentials given, which are in the middle of any range that is left free, and against the pure element for any added atoms. That with no reservoir has each cell at the potentials that favour it least, of those that the two crystals allow with the difference between the two mixed elements held as given. A relaxation has settled once its forces are under 0.12 eV/Å and the next step promises under 0.03 eV, or once they are under 0.35 eV/Å and two steps have gained under 0.03 eV.", "check_against_measurements": {"summary": "The calculated electron barriers were compared with 84 published values, for cleanly laid metals and a few silicides on 16 semiconductors, and their difference between two semiconductors under one contact was 0.42 eV off (root mean square), or 0.38 eV without two partly finished cases. Diamond, SiC, GaN and ZnO were then set aside, as their barriers had been 0.6 to 1.2 eV off in separate checks of changing the contact, and on the other eleven it was 0.30 eV off, against 0.58 eV for predicting none, with barriers that were 0.16 eV too low on average, and nearly 0.4 eV on ZnS, ZnTe and CdTe. The difference between two contacts on one III–V crystal was worse than predicting none, and so was that between two nitrides or other such compounds on Si or Ge. On Ge, counting a later comparison, six of the seven contacts that were calculated under 0.35 eV measure 0.49 to 0.60. The ordered alloys, InAs, GaSb, AlSb, AlP, BP, BAs, BeTe, CdSe, the polar faces of CdS, compound contacts on any of these but Si and Ge, hole barriers, interface energies and the effect of changing the face are unchecked.", "properties": {"electron barrier": {"bar": "missed, with an error in a change of 0.42 eV, against a bar of 0.40 and 1.50 for predicting no change, once two partly finished cases are counted", "least_change_taken_as_resolved": "0.45 eV"}}, "failed": {"a barrier's change between two contacts on one III–V crystal": "an error in a change of 0.22 eV, against a bar of 0.40 and 0.17 for predicting no change", "a barrier's change between two nitrides or other such compounds on Si or Ge": "an error in a change of 0.36 eV, against a bar of 0.40 and 0.26 for predicting no change"}}, "notes": ["arsenic's chemical potential is against its layers as r²SCAN relaxed them, which lie much further apart than in grey arsenic", "every interface is clean and at 0 K; the search lets the outer 3 to 4 Å of each crystal mix, which for a reactive metal can take up most or all of the contact, as that may be only 11 Å thick", "the search is short and can miss the lowest arrangement, and the barriers have no image lowering or band bending", "the k-mesh is shifted to leave out the zone's centre, so states at a band's very edge aren't sampled; a negative barrier means that the Fermi level lies in the band, and its size is rough", "VASP supplied the band edges' small steps from the k-mesh to the true extrema, and the spin–orbit shift", "the two mixed elements' chemical potentials differ as the energies of formation of InAs and GaAs do, or as nearly as the contact allows", "InGaAs₂ is an ordered crystal, which stands for the alloy with equal parts"], "caution": "Some of these results are doubtful; see the notes after them.", "electron_barrier_eV": 0.15, "hole_barrier_eV": 0.37, "hse06_band_gap_eV": 0.52, "interface_energy_J_per_m2": -3.36, "interface_energy_with_no_reservoir_J_per_m2": -3.32, "values_are": "means over the cells", "cells_without_a_result": 0, "barrier_standard_error_eV": 0.14, "barrier_standard_error_is": "from the 0.14 eV by which such a contact's cells usually scatter", "chemical_potentials_against_the_elements_eV": {"In": -0.36, "Ga": -0.49, "As": -0.36, "La": 0.0}, "cells": [{"contact_face": "(110)", "contact_strains_percent": [-3.0, -3.7], "area_angstrom2": 73.8, "formula": "As37Ga18In18La30", "electron_barrier_eV": 0.15, "hole_barrier_eV": 0.37, "interface_energy_J_per_m2": -3.36, "rough_electron_barriers_at_the_semiconductors_upper_and_lower_faces_from_the_field_in_its_middle_eV": [0.27, 0.02], "depth_of_the_deepest_atom_whose_bonding_differs_from_the_bulks_angstrom": 4.1, "k_mesh": [4, 4, 1], "largest_force_eV_per_angstrom": 0.167, "relaxation_settled": false, "thickest_mixed_layer_angstrom": 7.6, "contact_atoms": 30, "contact_atoms_over_3.6_angstrom_from_the_semiconductors": 2, "structure_from_the_learned_potential": {"lattice_angstrom": [[4.154, 5.92, 0.0], [-8.308, 5.92, 0.0], [0.391, 1.579, 38.767]], "species": ["As", "La", "Ga", "La", "As", "As", "La", "La", "La", "La", "As", "Ga", "As", "La", "In", "La", "As", "La", "Ga", "La", "In", "In", "As", "Ga", "Ga", "As", "As", "Ga", "As", "In", "As", "In", "As", "In", "Ga", "As", "Ga", "As", "Ga", "As", "As", "In", "As", "In", "As", "In", "Ga", "As", "Ga", "As", "Ga", "As", "As", "In", "As", "In", "As", "In", "Ga", "As", "Ga", "As", "Ga", "As", "As", "As", "As", "In", "In", "In", "Ga", "Ga", "La", "In", "As", "Ga", "In", "As", "La", "La", "As", "La", "As", "La", "As", "La", "As", "As", "La", "La", "In", "La", "La", "La", "La", "La", "La", "La", "La", "La", "La", "La", "La"], "cartesian_positions_angstrom": [[-0.301, 6.906, -16.744], [-6.33, 7.384, -16.76], [-4.493, 9.524, -15.941], [-2.971, 3.192, -14.957], [-0.146, 1.934, -14.719], [-4.799, 5.551, -15.053], [-2.322, 7.141, -14.364], [0.821, 5.047, -14.265], [-3.265, 10.972, -13.591], [-5.637, 8.121, -12.934], [-1.694, 4.711, -12.732], [-0.102, 8.039, -12.385], [2.482, 4.881, -11.862], [-1.173, 1.906, -11.659], [-2.638, 8.353, -11.386], [-4.134, 4.986, -11.034], [-6.813, 6.431, -10.901], [-0.079, 5.553, -10.35], [1.066, 2.633, -9.421], [-4.246, 10.53, -9.247], [-2.047, 3.384, -8.721], [-1.117, 8.932, -8.903], [1.956, 6.537, -8.405], [-4.518, 5.637, -7.515], [-0.457, 5.506, -7.332], [-6.54, 7.318, -7.366], [-2.308, 7.217, -7.313], [-0.601, 0.874, -6.487], [-4.154, 4.557, -5.193], [-2.077, 8.88, -5.193], [-4.154, 10.478, -5.193], [-6.231, 8.88, -5.193], [0.0, 4.557, -5.193], [-2.077, 2.96, -5.193], [-4.154, 5.92, -3.116], [-2.077, 7.283, -3.116], [-8.308, 5.92, -3.116], [-6.231, 7.283, -3.116], [0.0, 5.92, -3.116], [2.077, 7.283, -3.116], [-4.154, 4.557, -1.038], [-2.077, 8.88, -1.038], [-4.154, 10.478, -1.038], [-6.231, 8.88, -1.038], [0.0, 4.557, -1.038], [-2.077, 2.96, -1.038], [-4.154, 5.92, 1.038], [-2.077, 7.283, 1.038], [-8.308, 5.92, 1.038], [-6.231, 7.283, 1.038], [0.0, 5.92, 1.038], [2.077, 7.283, 1.038], [-4.154, 4.557, 3.116], [-2.077, 8.88, 3.116], [-4.154, 10.478, 3.116], [-6.231, 8.88, 3.116], [0.0, 4.557, 3.116], [-2.077, 2.96, 3.116], [-4.154, 5.92, 5.193], [-2.077, 7.283, 5.193], [-8.308, 5.92, 5.193], [-6.231, 7.283, 5.193], [0.0, 5.92, 5.193], [2.077, 7.283, 5.193], [-4.267, 4.844, 7.317], [-0.082, 4.486, 7.352], [-4.073, 10.419, 7.268], [2.039, 2.877, 7.35], [-2.009, 8.786, 7.366], [-1.528, 2.187, 7.733], [-5.412, 6.561, 8.739], [-7.865, 6.372, 8.976], [-2.249, 5.325, 9.396], [0.014, 8.328, 9.333], [-4.076, 7.589, 10.67], [0.568, 4.01, 10.034], [-4.978, 10.096, 10.049], [-0.134, 6.375, 11.166], [-1.542, 1.356, 11.254], [-5.886, 5.326, 11.778], [-3.071, 4.013, 12.04], [-2.441, 6.942, 13.025], [0.94, 1.822, 12.632], [-0.259, 4.415, 13.295], [-2.435, 9.678, 14.394], [-5.1, 9.333, 13.278], [2.07, 6.16, 14.406], [-4.518, 6.368, 14.977], [-3.757, 2.879, 14.661], [-7.532, 6.531, 15.279], [-1.956, 5.532, 16.139], [-5.08, 5.038, 17.674], [-1.644, 2.3, 17.358], [-3.557, 8.436, 16.857], [1.127, 4.84, 16.917], [-0.456, 7.669, 18.808], [-4.424, 11.202, 19.4], [-2.238, 4.458, 19.512], [-6.794, 8.276, 18.903], [0.373, 5.44, 21.16], [-2.923, 7.795, 20.921], [-1.017, 1.868, 21.616], [-5.58, 5.268, 21.456]]}, "structure_relaxed_in_r2scan": {"lattice_angstrom": [[4.154, 5.92, 0.0], [-8.308, 5.92, 0.0], [0.899, 2.06, 38.84]], "species": ["As", "La", "Ga", "La", "As", "As", "La", "La", "La", "La", "As", "Ga", "As", "La", "In", "La", "As", "La", "Ga", "La", "In", "In", "As", "Ga", "Ga", "As", "As", "Ga", "As", "In", "As", "In", "As", "In", "Ga", "As", "Ga", "As", "Ga", "As", "As", "In", "As", "In", "As", "In", "Ga", "As", "Ga", "As", "Ga", "As", "As", "In", "As", "In", "As", "In", "Ga", "As", "Ga", "As", "Ga", "As", "As", "As", "As", "In", "In", "In", "Ga", "Ga", "La", "In", "As", "Ga", "In", "As", "La", "La", "As", "La", "As", "La", "As", "La", "As", "As", "La", "La", "In", "La", "La", "La", "La", "La", "La", "La", "La", "La", "La", "La", "La"], "cartesian_positions_angstrom": [[-0.589, 6.606, -16.722], [-6.714, 7.232, -16.864], [-4.783, 9.143, -15.807], [-3.371, 2.923, -14.876], [-0.533, 1.618, -14.733], [-5.22, 5.274, -15.147], [-2.688, 6.836, -14.351], [0.437, 4.76, -14.251], [-3.627, 10.706, -13.528], [-5.999, 7.834, -12.958], [-2.031, 4.388, -12.674], [-0.54, 7.806, -12.269], [2.125, 4.56, -11.797], [-1.571, 1.627, -11.522], [-3.056, 8.075, -11.387], [-4.39, 4.879, -10.866], [-7.174, 6.162, -10.817], [-0.4, 5.372, -10.329], [0.72, 2.367, -9.426], [-4.566, 10.101, -9.153], [-2.323, 3.284, -8.589], [-1.353, 8.692, -9.016], [1.856, 6.401, -8.463], [-4.438, 5.612, -7.572], [-0.444, 5.43, -7.341], [-6.483, 7.353, -7.392], [-2.307, 7.121, -7.201], [-0.625, 0.866, -6.544], [-4.154, 4.557, -5.193], [-2.077, 8.88, -5.193], [-4.154, 10.478, -5.193], [-6.231, 8.88, -5.193], [0.0, 4.557, -5.193], [-2.077, 2.96, -5.193], [-4.154, 5.92, -3.116], [-2.077, 7.283, -3.116], [-8.308, 5.92, -3.116], [-6.231, 7.283, -3.116], [0.0, 5.92, -3.116], [2.077, 7.283, -3.116], [-4.154, 4.557, -1.038], [-2.077, 8.88, -1.038], [-4.154, 10.478, -1.038], [-6.231, 8.88, -1.038], [0.0, 4.557, -1.038], [-2.077, 2.96, -1.038], [-4.154, 5.92, 1.038], [-2.077, 7.283, 1.038], [-8.308, 5.92, 1.038], [-6.231, 7.283, 1.038], [0.0, 5.92, 1.038], [2.077, 7.283, 1.038], [-4.154, 4.557, 3.116], [-2.077, 8.88, 3.116], [-4.154, 10.478, 3.116], [-6.231, 8.88, 3.116], [0.0, 4.557, 3.116], [-2.077, 2.96, 3.116], [-4.154, 5.92, 5.193], [-2.077, 7.283, 5.193], [-8.308, 5.92, 5.193], [-6.231, 7.283, 5.193], [0.0, 5.92, 5.193], [2.077, 7.283, 5.193], [-4.44, 4.93, 7.422], [-0.099, 4.504, 7.382], [-4.19, 10.4, 7.172], [2.063, 2.871, 7.358], [-2.114, 8.834, 7.316], [-1.381, 2.081, 7.782], [-5.666, 6.688, 8.854], [-8.08, 6.001, 9.086], [-2.334, 5.448, 9.379], [0.094, 8.022, 8.855], [-4.245, 7.574, 10.755], [0.587, 4.373, 9.929], [-5.162, 10.105, 10.873], [-0.289, 6.724, 11.166], [-1.575, 1.368, 11.316], [-6.004, 5.238, 11.771], [-2.992, 4.076, 12.03], [-2.549, 6.918, 13.062], [0.945, 1.754, 12.742], [-0.075, 4.47, 13.013], [-2.407, 9.579, 14.487], [-5.242, 9.243, 14.02], [1.986, 6.219, 14.571], [-4.421, 6.206, 15.203], [-3.693, 2.971, 14.691], [-7.556, 6.406, 15.346], [-1.94, 5.406, 16.254], [-5.333, 5.078, 17.847], [-1.275, 2.161, 17.526], [-3.432, 8.319, 17.119], [1.09, 4.981, 17.179], [-0.168, 7.66, 18.969], [-4.292, 11.362, 19.108], [-2.379, 4.584, 19.72], [-6.555, 8.237, 18.978], [0.189, 5.62, 21.234], [-2.711, 7.942, 21.042], [-0.876, 1.901, 21.735], [-5.462, 5.425, 21.498]]}}], "notes_on_the_results": {"notes": ["the relaxation of cell 1 stopped before it had settled, so those values aren't a fully relaxed interface's", "at electron barriers under 0.17 eV the Fermi level is inside r²SCAN's own conduction band, whose electrons may hold the barrier up", "in its cell the two crystals have mixed, so the interface isn't abrupt: the barrier there is that of the mixed layer found, and not of the contact's own crystal and face, and the interface energy includes the heat of that reaction, as far as this thin cell and short search let it go", "the calculated gap is 0.2 to 0.4 eV narrower than the measured one"]}, "run_times": ["structure search with the learned potential PET-MAD (103 atoms): 502 s on 16 vCPUs (AMD EPYC).", "r²SCAN relaxation in our DFT code (103 atoms): 688 s on 16 vCPUs (Intel Xeon).", "r²SCAN single point in our DFT code (103 atoms): 1,466 s on 16 vCPUs (Intel Xeon)."]}